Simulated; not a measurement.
{"material": "KTaO₃/BaSnO₃ on NdScO₃(001)", "family": "junctions of perovskite oxides", "design": {"substrate": "NdScO3", "face": "001", "first": "KTaO3", "second": "BaSnO3"}, "junction": "KTaO₃/BaSnO₃ on NdScO₃(001)", "structure": "perovskite", "substrate": "NdScO₃", "face": "(001)", "method": {"program": "dft", "version": "0.2.0 for most permittivities and relaxations of superlattices", "settings": "PAW at 520 eV. Each layer is relaxed in r²SCAN as a strained bulk crystal. Its band edges are those of a dielectric-dependent hybrid, which is PBE0 with its share of exact exchange set once to the inverse of the layer's electronic permittivity in r²SCAN. r²SCAN adds the shifts from a finer k-mesh and from spin–orbit coupling. The potentials at the atoms of an r²SCAN superlattice line up the two layers, whose middles are held while the interfaces relax, and the barriers are the mean of its two interfaces'."}, "check_against_measurements": {"summary": "The barrier for holes was compared with five measured junctions (Schafranek et al., 2011; Treske et al., 2015; Baniecki et al., 2017; Kim et al., 2019; Hoffmann et al., 2026), which are too few for a verdict. Two of the five are photoemission values that their authors think 0.3 and 0.4 eV too small, and two more junctions were left out since laboratories disagree. Its mean error was 0.58 eV in a value, more than the measured values' mean size of 0.34 eV, and 0.43 eV in a change between two junctions, which beats predicting no change (0.73 eV) only through one of the five. Two barriers calculated as 1.1 eV were measured as 0.16 and 0.30 eV, and one calculated as −0.54 eV as 0.15 eV. HSE06, which hadn't been chosen beforehand, did better on the same five, with 0.37 eV in a value and 0.16 eV in a change. The barrier for electrons did worse than predicting no change, with a mean error of 1.2 eV on six junctions, whose values were derived from valence offsets and gaps, or from tunnelling fits that their authors call underestimates (Kim et al., 2017 and 2019; Cho et al., 2021). Alloys and the gaps are unchecked.", "properties": {"barrier for holes": {"bar": "missed, with too few cases, an error in a change of 0.43 eV, against a bar of 0.35 and 0.73 for predicting no change, and an error in a value of 0.58 eV, against a bar of 0.17", "least_change_taken_as_resolved": "0.75 eV"}}, "failed": {"barrier for electrons": "an error in a change of 0.83 eV, against a bar of 0.13 and 0.27 for predicting no change"}}, "warnings": "An alloy is one small ordered cell, the interfaces are undoped, and the atoms don't vibrate. Whether a layer could be grown, or would relax its strain, separate or take another structure, is untested. Each bulk layer keeps a centre of inversion, so a ferroelectric is calculated unpolarised. The superlattice's free planes can polarise. In five junctions with a titanate, barring their moves in the plane changed the r²SCAN line-up by up to 0.05 eV. Relaxed in the DFT code's r²SCAN, eleven alloys' lattice constants lay from 0.1% below to 0.8% above the interpolated ones, so an alloy's strains can be out by that much. Two B cations in equal amounts are in rock-salt order, whose gap may be far from a random alloy's. The layers share an AO plane at one interface and a BO₂ plane at the other, and the barriers are the mean of the two. Those planes leave no charge even where the cations' valences differ, so any electron gas is left out.", "definitions": "The barrier for electrons is the second layer's conduction edge less the first's, and that for holes is the first's valence edge less the second's. Of the four methods, the last is the result, and the only one that the check against measurements speaks of. The substrate only sets the lattice in the plane. Strain is positive under tension, against a lattice that in an alloy is interpolated linearly between calculated ones.", "barriers_from_the_first_layer_into_the_second_eV": {"r²SCAN": {"electrons": -0.523, "holes": 0.041}, "HSE06": {"electrons": -0.659, "holes": 0.184}, "dielectric-dependent hybrid": {"electrons": -0.603, "holes": 0.37}, "that hybrid with spin–orbit coupling": {"electrons": -0.453, "holes": 0.368}}, "calculated_alignment": "staggered (type II)", "layers": [{"material": "KTaO₃", "is_an_ordered_model_of_an_alloy": false, "strains_along_the_cell_vectors_in_the_plane_percent": [0.71, 0.71], "principal_strains_in_the_plane_percent": [0.71, 0.71], "strain_along_the_growth_percent": -0.25, "mean_bonds_A": {"Ta–O": 2.003}, "mean_B_O_B_angles_degrees": {"in the plane": 180.0, "across the plane": 180.0}, "electronic_permittivity_r2scan": 4.93, "share_of_exact_exchange": 0.203, "orbitals_of_the_edges_r2scan": {"valence": {"O 2p": 1.0}, "conduction": {"Ta 5d": 1.0}}, "gap_eV": {"r²SCAN": 2.575, "HSE06": 3.524, "dielectric-dependent hybrid": 3.859, "that hybrid with spin–orbit coupling": 3.717}, "structure_before_relaxing_A": {"symbols": ["O", "O", "O", "O", "O", "O", "O", "O", "O", "O", "O", "O", "Ta", "Ta", "Ta", "Ta", "K", "K", "K", "K"], "cell": [[5.683, 0.0, 0.0], [0.0, 5.683, 0.0], [0.0, 0.0, 7.946252]], "positions": [[1.278675, 1.562825, -0.198666], [4.120175, 1.278675, 0.198666], [1.562825, 4.404325, -0.198666], [4.404325, 4.120175, 0.198666], [0.284136, 0.0, 1.986563], [2.557364, 2.8415, 1.986563], [1.278675, 1.562825, 4.171792], [4.120175, 1.278675, 3.77446], [1.562825, 4.404325, 4.171792], [4.404325, 4.120175, 3.77446], [-0.284136, 0.0, 5.959689], [3.125636, 2.8415, 5.959689], [0.0, 0.0, 0.0], [2.8415, 2.8415, 0.0], [0.0, 0.0, 3.973126], [2.8415, 2.8415, 3.973126], [2.8415, 0.0, 1.986563], [0.0, 2.8415, 1.986563], [2.8415, 0.0, 5.959689], [0.0, 2.8415, 5.959689]]}, "structure_after_relaxing_A": {"symbols": ["O", "O", "O", "O", "O", "O", "O", "O", "O", "O", "O", "O", "Ta", "Ta", "Ta", "Ta", "K", "K", "K", "K"], "cell": [[5.683, 0.0, 0.0], [0.0, 5.683, 0.0], [0.0, 0.0, 7.960002]], "positions": [[1.420887, 1.420616, 7.960367], [4.262387, 1.420884, -0.000365], [1.420613, 4.262116, 7.960367], [4.262113, 4.262384, -0.000365], [-6.5e-05, 0.000105, 1.990001], [2.841565, 2.841605, 1.990001], [1.420887, 1.420616, 3.979636], [4.262387, 1.420884, 3.980366], [1.420613, 4.262116, 3.979636], [4.262113, 4.262384, 3.980366], [5.683065, -0.000105, 5.970002], [2.841435, 2.841395, 5.970002], [0.0, 0.0, 0.0], [2.8415, 2.8415, 0.0], [-0.0, 0.0, 3.980001], [2.8415, 2.8415, 3.980001], [2.841745, -0.000433, 1.990001], [-0.000245, 2.841067, 1.990001], [2.841255, 0.000433, 5.970002], [0.000245, 2.841933, 5.970002]]}}, {"material": "BaSnO₃", "is_an_ordered_model_of_an_alloy": false, "strains_along_the_cell_vectors_in_the_plane_percent": [-2.72, -2.72], "principal_strains_in_the_plane_percent": [-2.72, -2.72], "strain_along_the_growth_percent": 2.09, "mean_bonds_A": {"Sn–O": 2.046}, "mean_B_O_B_angles_degrees": {"in the plane": 171.5, "across the plane": 179.9}, "electronic_permittivity_r2scan": 4.25, "share_of_exact_exchange": 0.235, "orbitals_of_the_edges_r2scan": {"valence": {"O 2p": 0.995}, "conduction": {"O 2s": 0.259, "O 2p": 0.055, "Sn 5s": 0.634, "Ba 5s": 0.008, "Ba 6s": 0.045}}, "gap_eV": {"r²SCAN": 2.093, "HSE06": 3.049, "dielectric-dependent hybrid": 3.625, "that hybrid with spin–orbit coupling": 3.632}, "structure_before_relaxing_A": {"symbols": ["O", "O", "O", "O", "O", "O", "O", "O", "O", "O", "O", "O", "Sn", "Sn", "Sn", "Sn", "Ba", "Ba", "Ba", "Ba"], "cell": [[5.683, 0.0, 0.0], [0.0, 5.683, 0.0], [0.0, 0.0, 8.399927]], "positions": [[1.278675, 1.562825, -0.209994], [4.120175, 1.278675, 0.209994], [1.562825, 4.404325, -0.209994], [4.404325, 4.120175, 0.209994], [0.284156, 0.0, 2.099982], [2.557344, 2.8415, 2.099982], [1.562825, 1.278675, 4.409958], [4.404325, 1.562825, 3.98997], [1.278675, 4.120175, 4.409958], [4.120175, 4.404325, 3.98997], [-0.284156, 0.0, 6.299945], [3.125656, 2.8415, 6.299945], [0.0, 0.0, 0.0], [2.8415, 2.8415, 0.0], [0.0, 0.0, 4.199964], [2.8415, 2.8415, 4.199964], [2.8415, 0.0, 2.099982], [0.0, 2.8415, 2.099982], [2.8415, 0.0, 6.299945], [0.0, 2.8415, 6.299945]]}, "structure_after_relaxing_A": {"symbols": ["O", "O", "O", "O", "O", "O", "O", "O", "O", "O", "O", "O", "Sn", "Sn", "Sn", "Sn", "Ba", "Ba", "Ba", "Ba"], "cell": [[5.683, 0.0, 0.0], [0.0, 5.683, 0.0], [0.0, -0.00079, 8.434666]], "positions": [[1.314702, 1.526013, 8.433425], [4.156202, 1.314697, 0.001241], [1.526798, 4.367513, 8.433425], [4.368298, 4.156197, 0.001241], [0.001908, -0.000198, 2.108667], [2.839592, 2.841302, 2.108667], [1.526798, 1.314302, 4.218574], [4.368298, 1.526408, 4.216092], [1.314702, 4.155802, 4.218574], [4.156202, 4.367908, 4.216092], [5.681092, -0.000593, 6.326], [2.843408, 2.840907, 6.326], [-0.0, 0.0, -0.0], [2.8415, 2.8415, -0.0], [-0.0, -0.000395, 4.217333], [2.8415, 2.841105, 4.217333], [2.841884, -0.000198, 2.108667], [-0.000384, 2.841302, 2.108667], [2.841116, -0.000593, 6.326], [0.000384, 2.840907, 6.326]]}}], "superlattice": {"thicknesses_A": {"BaSnO₃": 23.2, "KTaO₃": 25.9}, "atoms_held": [1, 3, 6, 8, 11, 14, 17, 20, 23, 26, 29, 31, 34, 36, 39, 42, 45, 48, 51, 53, 56, 59, 63, 66, 70, 73, 76, 79, 82, 85, 89, 92, 95, 98, 102, 105, 108, 111, 115, 118], "structure_before_relaxing_A": {"symbols": ["O", "O", "O", "O", "O", "O", "O", "O", "O", "O", "O", "O", "O", "O", "O", "O", "O", "O", "O", "O", "O", "O", "O", "O", "O", "O", "O", "O", "O", "O", "O", "O", "O", "Sn", "Sn", "Sn", "Sn", "Sn", "Sn", "Sn", "Sn", "Sn", "Sn", "Sn", "Ba", "Ba", "Ba", "Ba", "Ba", "Ba", "Ba", "Ba", "Ba", "Ba", "Ba", "O", "O", "O", "O", "O", "O", "O", "O", "O", "O", "O", "O", "O", "O", "O", "O", "O", "O", "O", "O", "O", "O", "O", "O", "O", "O", "O", "O", "O", "O", "O", "O", "O", "O", "O", "O", "O", "O", "O", "Ta", "Ta", "Ta", "Ta", "Ta", "Ta", "Ta", "Ta", "Ta", "Ta", "Ta", "Ta", "Ta", "K", "K", "K", "K", "K", "K", "K", "K", "K", "K", "K", "K", "K"], "cell": [[5.683, 0.0, 0.0], [0.0, 5.683, 0.0], [0.0, -0.002172, 49.065338]], "positions": [[1.314702, 1.524631, 49.064097], [1.314702, 1.526013, 8.433425], [1.314702, 1.525223, 16.868091], [4.156202, 1.313907, 8.435907], [4.156202, 1.313117, 16.870573], [1.526798, 4.366131, 49.064097], [1.526798, 4.367513, 8.433425], [1.526798, 4.366723, 16.868091], [4.368298, 4.155407, 8.435907], [4.368298, 4.154617, 16.870573], [0.001908, 5.682802, 2.108667], [0.001908, 5.682012, 10.543333], [0.001908, 5.681222, 18.977999], [2.839592, 2.841302, 2.108667], [2.839592, 2.840512, 10.543333], [2.839592, 2.839722, 18.977999], [1.526798, 1.314302, 4.218574], [1.526798, 1.313512, 12.65324], [1.526798, 1.312722, 21.087906], [4.368298, 1.526408, 4.216092], [4.368298, 1.525618, 12.650758], [4.368298, 1.524828, 21.085424], [1.314702, 4.155802, 4.218574], [1.314702, 4.155012, 12.65324], [1.314702, 4.154222, 21.087906], [4.156202, 4.367908, 4.216092], [4.156202, 4.367118, 12.650758], [4.156202, 4.366328, 21.085424], [5.681092, 5.682407, 6.326], [5.681092, 5.681617, 14.760666], [2.843408, 2.840907, 6.326], [2.843408, 2.840117, 14.760666], [2.843408, 2.839327, 23.195332], [-0.0, 0.0, -0.0], [-0.0, 5.68221, 8.434666], [-0.0, 5.68142, 16.869332], [2.8415, 2.84071, 8.434666], [2.8415, 2.83992, 16.869332], [-0.0, 5.682605, 4.217333], [-0.0, 5.681815, 12.651999], [-0.0, 5.681025, 21.086665], [2.8415, 2.841105, 4.217333], [2.8415, 2.840315, 12.651999], [2.8415, 2.839525, 21.086665], [2.841884, 5.682802, 2.108667], [2.841884, 5.682012, 10.543333], [2.841884, 5.681222, 18.977999], [5.682616, 2.841302, 2.108667], [5.682616, 2.840512, 10.543333], [5.682616, 2.839722, 18.977999], [2.841116, 5.682407, 6.326], [2.841116, 5.681617, 14.760666], [0.000384, 2.840907, 6.326], [0.000384, 2.840117, 14.760666], [0.000384, 2.839327, 23.195332], [1.420887, 1.418444, 25.185697], [1.420887, 1.418444, 33.145699], [1.420887, 1.418444, 41.105701], [4.262387, 1.418712, 25.184967], [4.262387, 1.418712, 33.144969], [4.262387, 1.418712, 41.104971], [4.262387, 1.418712, 49.064973], [1.420613, 4.259943, 25.185697], [1.420613, 4.259943, 33.145699], [1.420613, 4.259943, 41.105701], [4.262113, 4.260212, 25.184967], [4.262113, 4.260212, 33.144969], [4.262113, 4.260212, 41.104971], [4.262113, 4.260212, 49.064973], [5.682935, 5.680932, 27.175333], [5.682935, 5.680932, 35.135335], [5.682935, 5.680933, 43.095337], [2.841565, 2.839432, 27.175333], [2.841565, 2.839432, 35.135335], [2.841565, 2.839432, 43.095337], [1.420887, 1.418444, 29.164968], [1.420887, 1.418444, 37.12497], [1.420887, 1.418444, 45.084972], [4.262387, 1.418712, 29.165698], [4.262387, 1.418712, 37.1257], [4.262387, 1.418712, 45.085702], [1.420613, 4.259943, 29.164968], [1.420613, 4.259943, 37.12497], [1.420613, 4.259943, 45.084972], [4.262113, 4.260212, 29.165698], [4.262113, 4.260212, 37.1257], [4.262113, 4.260212, 45.085702], [6.5e-05, 5.680722, 23.195332], [6.5e-05, 5.680722, 31.155334], [6.5e-05, 5.680723, 39.115336], [6.5e-05, 5.680722, 47.075338], [2.841435, 2.839222, 31.155334], [2.841435, 2.839222, 39.115336], [2.841435, 2.839222, 47.075338], [-0.0, 5.680828, 25.185332], [-0.0, 5.680828, 33.145334], [-0.0, 5.680828, 41.105336], [2.8415, 2.839328, 25.185332], [2.8415, 2.839328, 33.145334], [2.8415, 2.839328, 41.105336], [2.8415, 2.8415, -0.0], [-0.0, 5.680828, 29.165333], [-0.0, 5.680828, 37.125335], [-0.0, 5.680828, 45.085337], [2.8415, 2.839328, 29.165333], [2.8415, 2.839328, 37.125335], [2.8415, 2.839327, 45.085337], [2.841745, 5.680394, 27.175333], [2.841745, 5.680394, 35.135335], [2.841745, 5.680394, 43.095337], [5.682755, 2.838894, 27.175333], [5.682755, 2.838894, 35.135335], [5.682755, 2.838894, 43.095337], [2.841255, 5.68126, 23.195332], [2.841255, 5.68126, 31.155334], [2.841255, 5.681261, 39.115336], [2.841255, -0.001739, 47.075338], [0.000245, 2.83976, 31.155334], [0.000245, 2.83976, 39.115336], [0.000245, 2.83976, 47.075338]]}, "structure_after_relaxing_A": {"symbols": ["O", "O", "O", "O", "O", "O", "O", "O", "O", "O", "O", "O", "O", "O", "O", "O", "O", "O", "O", "O", "O", "O", "O", "O", "O", "O", "O", "O", "O", "O", "O", "O", "O", "Sn", "Sn", "Sn", "Sn", "Sn", "Sn", "Sn", "Sn", "Sn", "Sn", "Sn", "Ba", "Ba", "Ba", "Ba", "Ba", "Ba", "Ba", "Ba", "Ba", "Ba", "Ba", "O", "O", "O", "O", "O", "O", "O", "O", "O", "O", "O", "O", "O", "O", "O", "O", "O", "O", "O", "O", "O", "O", "O", "O", "O", "O", "O", "O", "O", "O", "O", "O", "O", "O", "O", "O", "O", "O", "O", "Ta", "Ta", "Ta", "Ta", "Ta", "Ta", "Ta", "Ta", "Ta", "Ta", "Ta", "Ta", "Ta", "K", "K", "K", "K", "K", "K", "K", "K", "K", "K", "K", "K", "K"], "cell": [[5.683, 0.0, 0.0], [0.0, 5.683, 0.0], [0.0, -0.002172, 49.065338]], "positions": [[1.443659, 1.455492, 49.164213], [1.314702, 1.526013, 8.433425], [1.31579, 1.524055, 16.862552], [4.156202, 1.313907, 8.435907], [4.155628, 1.312669, 16.869211], [1.457592, 4.238141, 49.163939], [1.526798, 4.367513, 8.433425], [1.527035, 4.36708, 16.867438], [4.368298, 4.155407, 8.435907], [4.367088, 4.155757, 16.864173], [0.000605, 5.683623, 2.120013], [0.001908, 5.682012, 10.543333], [0.000439, 5.681263, 18.972707], [2.841439, 2.842654, 2.088272], [2.839592, 2.840512, 10.543333], [2.840761, 2.83987, 18.972709], [1.49023, 1.353635, 4.217182], [1.526798, 1.313512, 12.65324], [1.433003, 1.406492, 21.077551], [4.330005, 1.490442, 4.216331], [4.368298, 1.525618, 12.650758], [4.308591, 1.465438, 21.073573], [1.353547, 4.193213, 4.217225], [1.314702, 4.155012, 12.65324], [1.374069, 4.213915, 21.074253], [4.193085, 4.330011, 4.216232], [4.156202, 4.367118, 12.650758], [4.249708, 4.272788, 21.077087], [5.682152, 5.682665, 6.324743], [5.681092, 5.681617, 14.760666], [2.842474, 2.841213, 6.325631], [2.843408, 2.840117, 14.760666], [2.841494, 2.839537, 23.220583], [0.000423, 0.000665, 0.018735], [0.0, 5.68221, 8.434666], [-0.000216, 5.681433, 16.86918], [2.8415, 2.84071, 8.434666], [2.841534, 2.839944, 16.869183], [0.000149, 5.683213, 4.222012], [0.0, 5.681815, 12.651999], [-0.000133, 5.681169, 21.074297], [2.84177, 2.841776, 4.218901], [2.8415, 2.840315, 12.651999], [2.841275, 2.839678, 21.074303], [2.841798, 5.683524, 2.124035], [2.841884, 5.682012, 10.543333], [2.841411, 5.681233, 18.998312], [5.683359, 2.841813, 2.124021], [5.682616, 2.840512, 10.543333], [5.682827, 2.839717, 18.974437], [2.841433, 5.682736, 6.326733], [2.841116, 5.681617, 14.760666], [0.000265, 2.841239, 6.326761], [0.000384, 2.840117, 14.760666], [-0.000242, 2.839601, 23.077396], [1.407919, 1.431546, 25.178232], [1.420887, 1.418444, 33.145699], [1.422183, 1.419911, 41.105018], [4.272378, 1.429006, 25.179022], [4.262387, 1.418712, 33.144969], [4.261273, 1.419934, 41.104914], [4.226313, 1.441626, 49.164408], [1.410444, 4.250072, 25.178904], [1.420613, 4.259943, 33.145699], [1.422201, 4.258959, 41.104981], [4.274905, 4.247556, 25.178272], [4.262113, 4.260212, 33.144969], [4.261203, 4.258985, 41.104872], [4.240159, 4.224214, 49.164088], [5.682913, 5.680999, 27.173951], [5.682935, 5.680932, 35.135335], [5.683289, 5.681083, 43.09365], [2.841465, 2.8395, 27.173968], [2.841565, 2.839432, 35.135335], [2.841934, 2.839705, 43.097083], [1.420983, 1.418408, 29.163057], [1.420887, 1.418444, 37.12497], [1.426074, 1.423145, 45.08459], [4.261965, 1.41849, 29.16325], [4.262387, 1.418712, 37.1257], [4.258182, 1.423427, 45.084778], [1.420895, 4.260398, 29.163096], [1.420613, 4.259943, 37.12497], [1.425353, 4.255885, 45.084509], [4.261879, 4.260493, 29.163211], [4.262113, 4.260212, 37.1257], [4.258528, 4.255965, 45.084693], [-0.000313, 5.681113, 23.220576], [0.000209, 5.680905, 31.152785], [6.5e-05, 5.680723, 39.115336], [0.000896, 5.681122, 47.043898], [2.841224, 2.839407, 31.152882], [2.841435, 2.839222, 39.115336], [2.842103, 2.839855, 47.100571], [-0.000367, 5.681029, 25.176503], [0.0, 5.680828, 33.145334], [0.000134, 5.681075, 41.116931], [2.841164, 2.839513, 25.176501], [2.8415, 2.839328, 33.145334], [2.841673, 2.839581, 41.100607], [2.841834, 2.842424, -0.00753], [-4e-05, 5.680955, 29.165737], [0.0, 5.680828, 37.125335], [0.001136, 5.678035, 45.108881], [2.841425, 2.839456, 29.165729], [2.8415, 2.839328, 37.125335], [2.842609, 2.836769, 45.069378], [2.841359, 5.680992, 27.179445], [2.841745, 5.680394, 35.135335], [2.841931, 5.680233, 43.096649], [5.682855, 2.8395, 27.195794], [5.682755, 2.838894, 35.135335], [5.683579, 2.838886, 43.096665], [2.841253, 5.681083, 23.085401], [2.841472, 5.680896, 31.157385], [2.841255, 5.681261, 39.115336], [2.842224, -0.002741, 47.081063], [-1e-05, 2.839393, 31.157991], [0.000245, 2.83976, 39.115336], [0.001124, 2.838864, 47.081054]]}}, "run_times": ["r²SCAN relaxation of a strained layer in the DFT code, 4 runs (20 atoms): 24 to 52 s each on 16 vCPUs (AMD EPYC, Intel Xeon).", "r²SCAN bands and permittivity of a strained layer in the DFT code, 2 runs (20 atoms): 42 to 74 s each on 16 vCPUs (AMD EPYC).", "r²SCAN, HSE06, dielectric-dependent hybrid and spin–orbit levels of a strained layer in the DFT code, 2 runs (20 atoms): 84 to 117 s each on 16 vCPUs (AMD EPYC).", "r²SCAN relaxation of the superlattice (120 atoms): 311 s on 16 vCPUs (Intel Xeon)."]}